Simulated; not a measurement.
{"series": "Permittivity and gap: perovskite SrTiO₃ with n times 2 N for O and 1 O vacancy, in the lowest arrangement found, stress-free", "what_changes": "the share", "about": "These values are gathered from the members' own records, and the series may have further members that aren't given here. A pair of members is compared in the methods that have both. The methods disagree on it if two put it in opposite orders, each by more than any stated margin, and it's otherwise too close to tell if one is within that margin. Signs are counted likewise. A percentage is null where the mean size is within the margin. Agreement between methods doesn't show that they're right.", "quantities": [{"quantity": "1000 over the mean static permittivity", "methods_and_checks": [{"for": ["n = 0"], "about": "DFT in VASP at 0 K, in small ordered cells, from structures that the learned potential PET-MAD proposed. Each functional has its own relaxations. A ferroelectric cell's permittivity is that of one frozen domain. So a dopant or strain that makes it more polar can lower it here, and yet raise it at room temperature, by bringing the Curie point nearer. No such permittivity has a check against measurements. Of the checks against measurements that bear on such cells, r²SCAN+rVV10 passed 2 and missed 2, as the members' records say. Undoped SrTiO₃ is slightly ferroelectric here in r²SCAN+rVV10 and PBEsol, but not in the LDA, so a change that undoes this can raise its permittivity. The real crystal isn't polar even when cold, because of its ions' quantum motion, which is left out here."}, {"for": ["n = 1 in 8 formula units, Sr₈Ti₈O₂₁N₂", "n = 1 in 4 formula units, Sr₄Ti₄O₉N₂"], "about": "DFT in VASP at 0 K, in small ordered cells, from structures that the learned potential PET-MAD proposed. Each functional has its own relaxations. A ferroelectric cell's permittivity is that of one frozen domain. So a dopant or strain that makes it more polar can lower it here, and yet raise it at room temperature, by bringing the Curie point nearer. No such permittivity has a check against measurements. Of the checks against measurements that bear on such cells, r²SCAN+rVV10 passed 2 and missed 3, as the members' records say. It missed the check of changes with doping and alloying. A doped cell is one arrangement in one shape of cell, either of which can decide the sign of a change. Undoped SrTiO₃ is slightly ferroelectric here in r²SCAN+rVV10 and PBEsol, but not in the LDA, so a change that undoes this can raise its permittivity. The real crystal isn't polar even when cold, because of its ions' quantum motion, which is left out here."}], "members": [{"member": "n = 0", "note": "By formal charges, its ions' shifts give a polarisation in µC/cm² of 8.6 in r²SCAN+rVV10, 13.5 in PBEsol and 0 in the LDA. Its own record lists a doubt.", "r²SCAN+rVV10": 1.5, "PBEsol": 3.1, "LDA": 1.5}, {"member": "n = 1 in 8 formula units, Sr₈Ti₈O₂₁N₂", "note": "By formal charges, its ions' shifts give a polarisation in µC/cm² of 7.7 in r²SCAN+rVV10, 8.6 in PBEsol and 5.5 in the LDA. Its own record lists a doubt.", "r²SCAN+rVV10": 5.4, "PBEsol": 4.6, "LDA": 6.6}, {"member": "n = 1 in 4 formula units, Sr₄Ti₄O₉N₂", "note": "By formal charges, its ions' shifts give a polarisation in µC/cm² of 10 in r²SCAN+rVV10, 11.2 in PBEsol and 9 in the LDA. Its own record lists a doubt.", "r²SCAN+rVV10": 14.8, "PBEsol": 14.0, "LDA": 17.4}], "agreement": {"margin": 0.4, "all methods": {"on_each_member's_sign": {"agree": 3, "disagree": 0}, "on_each_pair's_order": {"agree": 3, "disagree": 0}}, "PBEsol against r²SCAN+rVV10": {"on_each_member's_sign": {"agree": 3, "disagree": 0}, "on_each_pair's_order": {"agree": 3, "disagree": 0}, "mean_difference": 0.0, "mean_absolute_difference_as_percent_of_the_mean_size": 14.7, "mean_absolute_difference_in_changes_between_members_as_percent_of_their_mean_size": 18.0}, "LDA against r²SCAN+rVV10": {"on_each_member's_sign": {"agree": 3, "disagree": 0}, "on_each_pair's_order": {"agree": 3, "disagree": 0}, "mean_difference": 1.27, "mean_absolute_difference_as_percent_of_the_mean_size": 17.5, "mean_absolute_difference_in_changes_between_members_as_percent_of_their_mean_size": 19.5}}}, {"quantity": "the permittivity between fields of ±1 MV/cm along the most polarisable axis", "methods_and_checks": [{"for": ["n = 0"], "about": "DFT in VASP at 0 K, in small ordered cells, from structures that the learned potential PET-MAD proposed. Each functional has its own relaxations. Of the checks against measurements that bear on such cells, r²SCAN+rVV10 passed none and missed 1, as the members' records say."}, {"for": ["n = 1 in 8 formula units, Sr₈Ti₈O₂₁N₂", "n = 1 in 4 formula units, Sr₄Ti₄O₉N₂"], "about": "DFT in VASP at 0 K, in small ordered cells, from structures that the learned potential PET-MAD proposed. Each functional has its own relaxations. Of the checks against measurements that bear on such cells, r²SCAN+rVV10 passed none and missed 1, as the members' records say. A doped cell is one arrangement in one shape of cell, either of which can decide the sign of a change."}], "members": [{"member": "n = 0", "note": "The field switches it in r²SCAN+rVV10 and PBEsol. Its own record lists a doubt.", "r²SCAN+rVV10": 239.0, "PBEsol": 267.0, "LDA": 195.0}, {"member": "n = 1 in 8 formula units, Sr₈Ti₈O₂₁N₂", "note": "Its own record lists a doubt.", "r²SCAN+rVV10": 140.0, "PBEsol": 158.0, "LDA": 123.0}, {"member": "n = 1 in 4 formula units, Sr₄Ti₄O₉N₂", "note": "Its own record lists a doubt.", "r²SCAN+rVV10": 78.0, "PBEsol": 91.4, "LDA": 63.9}], "agreement": {"margin": 5.8, "all methods": {"on_each_member's_sign": {"agree": 3, "disagree": 0}, "on_each_pair's_order": {"agree": 3, "disagree": 0}}, "PBEsol against r²SCAN+rVV10": {"on_each_member's_sign": {"agree": 3, "disagree": 0}, "on_each_pair's_order": {"agree": 3, "disagree": 0}, "mean_difference": 19.8, "mean_absolute_difference_as_percent_of_the_mean_size": 13.0, "mean_absolute_difference_in_changes_between_members_as_percent_of_their_mean_size": 9.1}, "LDA against r²SCAN+rVV10": {"on_each_member's_sign": {"agree": 3, "disagree": 0}, "on_each_pair's_order": {"agree": 3, "disagree": 0}, "mean_difference": -25.0, "mean_absolute_difference_as_percent_of_the_mean_size": 16.4, "mean_absolute_difference_in_changes_between_members_as_percent_of_their_mean_size": 18.6}}}, {"quantity": "the gap, in eV", "methods_and_checks": [{"for": ["n = 0"], "about": "DFT in VASP at 0 K, in small ordered cells, from structures that the learned potential PET-MAD proposed. Each functional has its own relaxations, but for the hybrids and any G₀W₀, which are on the r²SCAN+rVV10 structures. Of the checks against measurements that bear on such cells, HSE06 passed 1 and missed none, as the members' records say."}, {"for": ["n = 1 in 8 formula units, Sr₈Ti₈O₂₁N₂", "n = 1 in 4 formula units, Sr₄Ti₄O₉N₂"], "about": "DFT in VASP at 0 K, in small ordered cells, from structures that the learned potential PET-MAD proposed. Each functional has its own relaxations, but for the hybrids and any G₀W₀, which are on the r²SCAN+rVV10 structures. Of the checks against measurements that bear on such cells, HSE06 passed 1 and missed none, as the members' records say. A doped cell is one arrangement in one shape of cell, either of which can decide the sign of a change."}], "members": [{"member": "n = 0", "note": "Its own record lists a doubt.", "r²SCAN+rVV10": 2.38, "PBEsol": 2.12, "LDA": 1.98, "HSE06": 3.49, "dielectric-dependent hybrid": 3.42}, {"member": "n = 1 in 8 formula units, Sr₈Ti₈O₂₁N₂", "note": "Its own record lists a doubt.", "r²SCAN+rVV10": 1.7, "PBEsol": 1.4, "LDA": 1.31, "HSE06": 2.7, "dielectric-dependent hybrid": 2.68}, {"member": "n = 1 in 4 formula units, Sr₄Ti₄O₉N₂", "note": "Its own record lists a doubt.", "r²SCAN+rVV10": 1.89, "PBEsol": 1.56, "LDA": 1.48, "HSE06": 2.92, "dielectric-dependent hybrid": 2.91}], "agreement": {"margin": 0.02, "all methods": {"on_each_member's_sign": {"agree": 3, "disagree": 0}, "on_each_pair's_order": {"agree": 3, "disagree": 0}}, "PBEsol against r²SCAN+rVV10": {"on_each_member's_sign": {"agree": 3, "disagree": 0}, "on_each_pair's_order": {"agree": 3, "disagree": 0}, "mean_difference": -0.297, "mean_absolute_difference_as_percent_of_the_mean_size": 14.9, "mean_absolute_difference_in_changes_between_members_as_percent_of_their_mean_size": 10.3}, "LDA against r²SCAN+rVV10": {"on_each_member's_sign": {"agree": 3, "disagree": 0}, "on_each_pair's_order": {"agree": 3, "disagree": 0}, "mean_difference": -0.4, "mean_absolute_difference_as_percent_of_the_mean_size": 20.1, "mean_absolute_difference_in_changes_between_members_as_percent_of_their_mean_size": 2.9}, "HSE06 against r²SCAN+rVV10": {"on_each_member's_sign": {"agree": 3, "disagree": 0}, "on_each_pair's_order": {"agree": 3, "disagree": 0}, "mean_difference": 1.05, "mean_absolute_difference_as_percent_of_the_mean_size": 52.6, "mean_absolute_difference_in_changes_between_members_as_percent_of_their_mean_size": 16.2}, "dielectric-dependent hybrid against r²SCAN+rVV10": {"on_each_member's_sign": {"agree": 3, "disagree": 0}, "on_each_pair's_order": {"agree": 3, "disagree": 0}, "mean_difference": 1.01, "mean_absolute_difference_as_percent_of_the_mean_size": 50.9, "mean_absolute_difference_in_changes_between_members_as_percent_of_their_mean_size": 8.8}}}]}